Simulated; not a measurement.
{"series": "On surfaces of Al₂O₃ that end in a halide, a metal atom takes 1 H in exchange for the surface's halide", "what_changes": "the face or the site", "about": "These values are gathered from the members' own records, and the series may have further members that aren't given here. A pair of members is compared in the methods that have both. The methods disagree on it if two put it in opposite orders, each by more than any stated margin, and it's otherwise too close to tell if one is within that margin. Signs are counted likewise. A percentage is null where the mean size is within the margin. Agreement between methods doesn't show that they're right.", "quantities": [{"quantity": "the energy to take up the last ligand from its acid, in eV", "methods_and_checks": ["A model of a step in thermal atomic layer etching. Materials and reagents are varied systematically, so this pair needn't be a known or workable etch. Each value is the energy of its equation's right side less the left, so a large positive one is a very unfavourable step. What isn't in square brackets is a gas. Each gas is the one written molecule, though some would condense or form dimers, as those of Al and Ga do strongly. Plane-wave PAW DFT, with no zero-point terms. Learned potentials proposed the structures, r²SCAN+rVV10 converged them, and any other method is a single point on those. RPBE has no dispersion term, so can put a state that dispersion binds, as it does a large adsorbed molecule, far too high. This sort missed our check against the temperatures at which chlorosilanes and TiCl₄ begin to etch fluoride powders, which tests only an order. Over 17 cases, the energy of an atom's whole removal from one flat face in r²SCAN+rVV10 put 28 of 38 like pairs (74%) in the measured order, where the mark was 75% and chance gives 50%. Those cases rest on seven slabs, and no other ligand or sort of surface was tested. With two or more ligands on the atom, one search alone can miss a far lower form. "], "members": [{"member": "amorphous Al₂O₃ with 7.2 F per nm²", "note": "[surface] + H₂ → [Al with 1 H] + HF. The whole face can rebuild to a lower form. Its own record lists a doubt.", "r²SCAN+rVV10": 1.81, "HSE06-D3(BJ)": 1.63, "rev-vdW-DF2": 1.68, "RPBE": 1.57, "ωB97M-V": 1.7}, {"member": "fluorinated α-Al₂O₃(0001), with 10.2 F per nm²", "note": "[surface] + H₂ → [Al with 1 H] + HF. It starts from a rebuilt surface, 0.97 eV below the prepared one in r²SCAN+rVV10, in which the Al atom has moved 5.5 Å and has 3 F and 3 O as neighbours. With 1 H, 1 of the surface's own F has gone to a new site, and that state's energy includes this, on which the methods can differ much. By a learned potential, the surface with 1 H on its Al atom and 1 F fewer is metastable by about 0.2 eV. Its own record lists a doubt.", "r²SCAN+rVV10": 2.16, "HSE06-D3(BJ)": 1.86, "rev-vdW-DF2": 1.92, "RPBE": 1.54, "ωB97M-V": 2.04}, {"member": "fluorinated α-Al₂O₃(0001), with 15.3 F per nm²", "note": "[surface] + H₂ → [Al with 1 H] + HF. Its own record lists a doubt.", "r²SCAN+rVV10": 2.21, "HSE06-D3(BJ)": 1.92, "rev-vdW-DF2": 1.99, "RPBE": 1.68, "ωB97M-V": 2.11}], "agreement": {"margin": 0.03, "all methods but RPBE": {"on_each_member's_sign": {"agree": 3, "disagree": 0}, "on_each_pair's_order": {"agree": 3, "disagree": 0}}, "all methods": {"on_each_member's_sign": {"agree": 3, "disagree": 0}, "on_each_pair's_order": {"agree": 2, "disagree": 0, "too_close_to_tell": 1}}, "HSE06-D3(BJ) against r²SCAN+rVV10": {"on_each_member's_sign": {"agree": 3, "disagree": 0}, "on_each_pair's_order": {"agree": 3, "disagree": 0}, "mean_difference": -0.257, "mean_absolute_difference_as_percent_of_the_mean_size": 12.5, "mean_absolute_difference_in_changes_between_members_as_percent_of_their_mean_size": 30.0}, "rev-vdW-DF2 against r²SCAN+rVV10": {"on_each_member's_sign": {"agree": 3, "disagree": 0}, "on_each_pair's_order": {"agree": 3, "disagree": 0}, "mean_difference": -0.197, "mean_absolute_difference_as_percent_of_the_mean_size": 9.5, "mean_absolute_difference_in_changes_between_members_as_percent_of_their_mean_size": 27.5}, "ωB97M-V against r²SCAN+rVV10": {"on_each_member's_sign": {"agree": 3, "disagree": 0}, "on_each_pair's_order": {"agree": 3, "disagree": 0}, "mean_difference": -0.11, "mean_absolute_difference_as_percent_of_the_mean_size": 5.3, "mean_absolute_difference_in_changes_between_members_as_percent_of_their_mean_size": 5.0}, "RPBE against r²SCAN+rVV10": {"on_each_member's_sign": {"agree": 3, "disagree": 0}, "on_each_pair's_order": {"agree": 2, "disagree": 0, "too_close_to_tell": 1}, "mean_difference": -0.463, "mean_absolute_difference_as_percent_of_the_mean_size": 22.5, "mean_absolute_difference_in_changes_between_members_as_percent_of_their_mean_size": 95.0}}}, {"quantity": "the energy for the atom to leave with its ligands, in eV", "methods_and_checks": ["A model of a step in thermal atomic layer etching. Materials and reagents are varied systematically, so this pair needn't be a known or workable etch. Each value is the energy of its equation's right side less the left, so a large positive one is a very unfavourable step. What isn't in square brackets is a gas. Each gas is the one written molecule, though some would condense or form dimers, as those of Al and Ga do strongly. Plane-wave PAW DFT, with no zero-point terms. Learned potentials proposed the structures, r²SCAN+rVV10 converged them, and any other method is a single point on those. RPBE has no dispersion term, so can put a state that dispersion binds, as it does a large adsorbed molecule, far too high. This sort missed our check against the temperatures at which chlorosilanes and TiCl₄ begin to etch fluoride powders, which tests only an order. Over 17 cases, the energy of an atom's whole removal from one flat face in r²SCAN+rVV10 put 28 of 38 like pairs (74%) in the measured order, where the mark was 75% and chance gives 50%. Those cases rest on seven slabs, and no other ligand or sort of surface was tested. With two or more ligands on the atom, one search alone can miss a far lower form. "], "members": [{"member": "amorphous Al₂O₃ with 7.2 F per nm²", "note": "[Al with 1 H] → [vacancy] + AlHF₂. The whole face can rebuild to a lower form. Its own record lists a doubt.", "r²SCAN+rVV10": 3.13, "HSE06-D3(BJ)": 3.03, "rev-vdW-DF2": 2.59, "RPBE": 1.61, "ωB97M-V": 2.97}, {"member": "fluorinated α-Al₂O₃(0001), with 10.2 F per nm²", "note": "[Al with 1 H] → [vacancy] + AlHF₂. It starts from a rebuilt surface, 0.97 eV below the prepared one in r²SCAN+rVV10, in which the Al atom has moved 5.5 Å and has 3 F and 3 O as neighbours. With 1 H, 1 of the surface's own F has gone to a new site, and that state's energy includes this, on which the methods can differ much. By a learned potential, the surface with 1 H on its Al atom and 1 F fewer is metastable by about 0.2 eV. Its own record lists a doubt.", "r²SCAN+rVV10": 3.92, "HSE06-D3(BJ)": 3.87, "rev-vdW-DF2": 3.48, "RPBE": 2.75, "ωB97M-V": 3.77}, {"member": "fluorinated α-Al₂O₃(0001), with 15.3 F per nm²", "note": "[Al with 1 H] → [vacancy] + AlHF₂. Its own record lists a doubt.", "r²SCAN+rVV10": 4.27, "HSE06-D3(BJ)": 4.12, "rev-vdW-DF2": 3.53, "RPBE": 2.19, "ωB97M-V": 4.07}], "agreement": {"margin": 0.03, "all methods but RPBE": {"on_each_member's_sign": {"agree": 3, "disagree": 0}, "on_each_pair's_order": {"agree": 3, "disagree": 0}}, "all methods": {"on_each_member's_sign": {"agree": 3, "disagree": 0}, "on_each_pair's_order": {"agree": 2, "disagree": 1}}, "HSE06-D3(BJ) against r²SCAN+rVV10": {"on_each_member's_sign": {"agree": 3, "disagree": 0}, "on_each_pair's_order": {"agree": 3, "disagree": 0}, "mean_difference": -0.1, "mean_absolute_difference_as_percent_of_the_mean_size": 2.7, "mean_absolute_difference_in_changes_between_members_as_percent_of_their_mean_size": 8.8}, "rev-vdW-DF2 against r²SCAN+rVV10": {"on_each_member's_sign": {"agree": 3, "disagree": 0}, "on_each_pair's_order": {"agree": 3, "disagree": 0}, "mean_difference": -0.573, "mean_absolute_difference_as_percent_of_the_mean_size": 15.2, "mean_absolute_difference_in_changes_between_members_as_percent_of_their_mean_size": 26.3}, "ωB97M-V against r²SCAN+rVV10": {"on_each_member's_sign": {"agree": 3, "disagree": 0}, "on_each_pair's_order": {"agree": 3, "disagree": 0}, "mean_difference": -0.17, "mean_absolute_difference_as_percent_of_the_mean_size": 4.5, "mean_absolute_difference_in_changes_between_members_as_percent_of_their_mean_size": 4.4}, "RPBE against r²SCAN+rVV10": {"on_each_member's_sign": {"agree": 3, "disagree": 0}, "on_each_pair's_order": {"agree": 2, "disagree": 1}, "mean_difference": -1.59, "mean_absolute_difference_as_percent_of_the_mean_size": 42.1, "mean_absolute_difference_in_changes_between_members_as_percent_of_their_mean_size": 79.8}}}, {"quantity": "the energy of the whole removal from this site, in eV", "methods_and_checks": ["A model of a step in thermal atomic layer etching. Materials and reagents are varied systematically, so this pair needn't be a known or workable etch. Each value is the energy of its equation's right side less the left, so a large positive one is a very unfavourable step. What isn't in square brackets is a gas. Each gas is the one written molecule, though some would condense or form dimers, as those of Al and Ga do strongly. Plane-wave PAW DFT, with no zero-point terms. Learned potentials proposed the structures, r²SCAN+rVV10 converged them, and any other method is a single point on those. RPBE has no dispersion term, so can put a state that dispersion binds, as it does a large adsorbed molecule, far too high. This sort missed our check against the temperatures at which chlorosilanes and TiCl₄ begin to etch fluoride powders, which tests only an order. Over 17 cases, the energy of an atom's whole removal from one flat face in r²SCAN+rVV10 put 28 of 38 like pairs (74%) in the measured order, where the mark was 75% and chance gives 50%. Those cases rest on seven slabs, and no other ligand or sort of surface was tested. With two or more ligands on the atom, one search alone can miss a far lower form. "], "members": [{"member": "amorphous Al₂O₃ with 7.2 F per nm²", "note": "[surface] + H₂ → [vacancy] + AlHF₂ + HF. The whole face can rebuild to a lower form. Its own record lists a doubt.", "r²SCAN+rVV10": 4.95, "HSE06-D3(BJ)": 4.66, "rev-vdW-DF2": 4.28, "RPBE": 3.18, "ωB97M-V": 4.67}, {"member": "fluorinated α-Al₂O₃(0001), with 10.2 F per nm²", "note": "[surface] + H₂ → [vacancy] + AlHF₂ + HF. It starts from a rebuilt surface, 0.97 eV below the prepared one in r²SCAN+rVV10, in which the Al atom has moved 5.5 Å and has 3 F and 3 O as neighbours. Its own record lists a doubt.", "r²SCAN+rVV10": 6.08, "HSE06-D3(BJ)": 5.73, "rev-vdW-DF2": 5.4, "RPBE": 4.29, "ωB97M-V": 5.81}, {"member": "fluorinated α-Al₂O₃(0001), with 15.3 F per nm²", "note": "[surface] + H₂ → [vacancy] + AlHF₂ + HF. Its own record lists a doubt.", "r²SCAN+rVV10": 6.48, "HSE06-D3(BJ)": 6.05, "rev-vdW-DF2": 5.52, "RPBE": 3.87, "ωB97M-V": 6.18}], "agreement": {"margin": 0.03, "all methods but RPBE": {"on_each_member's_sign": {"agree": 3, "disagree": 0}, "on_each_pair's_order": {"agree": 3, "disagree": 0}}, "all methods": {"on_each_member's_sign": {"agree": 3, "disagree": 0}, "on_each_pair's_order": {"agree": 2, "disagree": 1}}, "HSE06-D3(BJ) against r²SCAN+rVV10": {"on_each_member's_sign": {"agree": 3, "disagree": 0}, "on_each_pair's_order": {"agree": 3, "disagree": 0}, "mean_difference": -0.357, "mean_absolute_difference_as_percent_of_the_mean_size": 6.1, "mean_absolute_difference_in_changes_between_members_as_percent_of_their_mean_size": 9.2}, "rev-vdW-DF2 against r²SCAN+rVV10": {"on_each_member's_sign": {"agree": 3, "disagree": 0}, "on_each_pair's_order": {"agree": 3, "disagree": 0}, "mean_difference": -0.77, "mean_absolute_difference_as_percent_of_the_mean_size": 13.2, "mean_absolute_difference_in_changes_between_members_as_percent_of_their_mean_size": 19.0}, "ωB97M-V against r²SCAN+rVV10": {"on_each_member's_sign": {"agree": 3, "disagree": 0}, "on_each_pair's_order": {"agree": 3, "disagree": 0}, "mean_difference": -0.283, "mean_absolute_difference_as_percent_of_the_mean_size": 4.9, "mean_absolute_difference_in_changes_between_members_as_percent_of_their_mean_size": 2.0}, "RPBE against r²SCAN+rVV10": {"on_each_member's_sign": {"agree": 3, "disagree": 0}, "on_each_pair's_order": {"agree": 2, "disagree": 1}, "mean_difference": -2.06, "mean_absolute_difference_as_percent_of_the_mean_size": 35.2, "mean_absolute_difference_in_changes_between_members_as_percent_of_their_mean_size": 54.9}}}, {"quantity": "the energy to take up the last ligand from another reagent, in eV", "methods_and_checks": ["A model of a step in thermal atomic layer etching. Materials and reagents are varied systematically, so this pair needn't be a known or workable etch. Each value is the energy of its equation's right side less the left, so a large positive one is a very unfavourable step. What isn't in square brackets is a gas. Each gas is the one written molecule, though some would condense or form dimers, as those of Al and Ga do strongly. Plane-wave PAW DFT, with no zero-point terms. Learned potentials proposed the structures, r²SCAN+rVV10 converged them, and any other method is a single point on those. RPBE has no dispersion term, so can put a state that dispersion binds, as it does a large adsorbed molecule, far too high. This sort missed our check against the temperatures at which chlorosilanes and TiCl₄ begin to etch fluoride powders, which tests only an order. Over 17 cases, the energy of an atom's whole removal from one flat face in r²SCAN+rVV10 put 28 of 38 like pairs (74%) in the measured order, where the mark was 75% and chance gives 50%. Those cases rest on seven slabs, and no other ligand or sort of surface was tested. With two or more ligands on the atom, one search alone can miss a far lower form. "], "members": [{"member": "amorphous Al₂O₃ with 7.2 F per nm²", "note": "[surface] + SiH₄ → [Al with 1 H] + SiH₃F. The whole face can rebuild to a lower form. Its own record lists a doubt.", "r²SCAN+rVV10": 0.66, "HSE06-D3(BJ)": 0.63, "rev-vdW-DF2": 0.58, "RPBE": 0.6, "ωB97M-V": 0.6}, {"member": "fluorinated α-Al₂O₃(0001), with 10.2 F per nm²", "note": "[surface] + SiH₄ → [Al with 1 H] + SiH₃F. It starts from a rebuilt surface, 0.97 eV below the prepared one in r²SCAN+rVV10, in which the Al atom has moved 5.5 Å and has 3 F and 3 O as neighbours. With 1 H, 1 of the surface's own F has gone to a new site, and that state's energy includes this, on which the methods can differ much. By a learned potential, the surface with 1 H on its Al atom and 1 F fewer is metastable by about 0.2 eV. Its own record lists a doubt.", "r²SCAN+rVV10": 1.0, "HSE06-D3(BJ)": 0.86, "rev-vdW-DF2": 0.82, "RPBE": 0.57, "ωB97M-V": 0.94}, {"member": "fluorinated α-Al₂O₃(0001), with 15.3 F per nm²", "note": "[surface] + SiH₄ → [Al with 1 H] + SiH₃F. Its own record lists a doubt.", "r²SCAN+rVV10": 1.05, "HSE06-D3(BJ)": 0.92, "rev-vdW-DF2": 0.89, "RPBE": 0.71, "ωB97M-V": 1.01}], "agreement": {"margin": 0.03, "all methods but RPBE": {"on_each_member's_sign": {"agree": 3, "disagree": 0}, "on_each_pair's_order": {"agree": 3, "disagree": 0}}, "all methods": {"on_each_member's_sign": {"agree": 3, "disagree": 0}, "on_each_pair's_order": {"agree": 2, "disagree": 0, "too_close_to_tell": 1}}, "HSE06-D3(BJ) against r²SCAN+rVV10": {"on_each_member's_sign": {"agree": 3, "disagree": 0}, "on_each_pair's_order": {"agree": 3, "disagree": 0}, "mean_difference": -0.1, "mean_absolute_difference_as_percent_of_the_mean_size": 11.1, "mean_absolute_difference_in_changes_between_members_as_percent_of_their_mean_size": 28.2}, "rev-vdW-DF2 against r²SCAN+rVV10": {"on_each_member's_sign": {"agree": 3, "disagree": 0}, "on_each_pair's_order": {"agree": 3, "disagree": 0}, "mean_difference": -0.14, "mean_absolute_difference_as_percent_of_the_mean_size": 15.5, "mean_absolute_difference_in_changes_between_members_as_percent_of_their_mean_size": 25.6}, "ωB97M-V against r²SCAN+rVV10": {"on_each_member's_sign": {"agree": 3, "disagree": 0}, "on_each_pair's_order": {"agree": 3, "disagree": 0}, "mean_difference": -0.0533, "mean_absolute_difference_as_percent_of_the_mean_size": 5.9, "mean_absolute_difference_in_changes_between_members_as_percent_of_their_mean_size": 5.1}, "RPBE against r²SCAN+rVV10": {"on_each_member's_sign": {"agree": 3, "disagree": 0}, "on_each_pair's_order": {"agree": 2, "disagree": 0, "too_close_to_tell": 1}, "mean_difference": -0.277, "mean_absolute_difference_as_percent_of_the_mean_size": 30.6, "mean_absolute_difference_in_changes_between_members_as_percent_of_their_mean_size": 94.9}}}, {"quantity": "the energy of the whole removal from this site by that reagent, in eV", "methods_and_checks": ["A model of a step in thermal atomic layer etching. Materials and reagents are varied systematically, so this pair needn't be a known or workable etch. Each value is the energy of its equation's right side less the left, so a large positive one is a very unfavourable step. What isn't in square brackets is a gas. Each gas is the one written molecule, though some would condense or form dimers, as those of Al and Ga do strongly. Plane-wave PAW DFT, with no zero-point terms. Learned potentials proposed the structures, r²SCAN+rVV10 converged them, and any other method is a single point on those. RPBE has no dispersion term, so can put a state that dispersion binds, as it does a large adsorbed molecule, far too high. This sort missed our check against the temperatures at which chlorosilanes and TiCl₄ begin to etch fluoride powders, which tests only an order. Over 17 cases, the energy of an atom's whole removal from one flat face in r²SCAN+rVV10 put 28 of 38 like pairs (74%) in the measured order, where the mark was 75% and chance gives 50%. Those cases rest on seven slabs, and no other ligand or sort of surface was tested. With two or more ligands on the atom, one search alone can miss a far lower form. "], "members": [{"member": "amorphous Al₂O₃ with 7.2 F per nm²", "note": "[surface] + SiH₄ → [vacancy] + AlHF₂ + SiH₃F. The whole face can rebuild to a lower form. Its own record lists a doubt.", "r²SCAN+rVV10": 3.79, "HSE06-D3(BJ)": 3.66, "rev-vdW-DF2": 3.18, "RPBE": 2.21, "ωB97M-V": 3.56}, {"member": "fluorinated α-Al₂O₃(0001), with 10.2 F per nm²", "note": "[surface] + SiH₄ → [vacancy] + AlHF₂ + SiH₃F. It starts from a rebuilt surface, 0.97 eV below the prepared one in r²SCAN+rVV10, in which the Al atom has moved 5.5 Å and has 3 F and 3 O as neighbours. Its own record lists a doubt.", "r²SCAN+rVV10": 4.92, "HSE06-D3(BJ)": 4.73, "rev-vdW-DF2": 4.3, "RPBE": 3.32, "ωB97M-V": 4.71}, {"member": "fluorinated α-Al₂O₃(0001), with 15.3 F per nm²", "note": "[surface] + SiH₄ → [vacancy] + AlHF₂ + SiH₃F. Its own record lists a doubt.", "r²SCAN+rVV10": 5.32, "HSE06-D3(BJ)": 5.05, "rev-vdW-DF2": 4.42, "RPBE": 2.9, "ωB97M-V": 5.08}], "agreement": {"margin": 0.03, "all methods but RPBE": {"on_each_member's_sign": {"agree": 3, "disagree": 0}, "on_each_pair's_order": {"agree": 3, "disagree": 0}}, "all methods": {"on_each_member's_sign": {"agree": 3, "disagree": 0}, "on_each_pair's_order": {"agree": 2, "disagree": 1}}, "HSE06-D3(BJ) against r²SCAN+rVV10": {"on_each_member's_sign": {"agree": 3, "disagree": 0}, "on_each_pair's_order": {"agree": 3, "disagree": 0}, "mean_difference": -0.197, "mean_absolute_difference_as_percent_of_the_mean_size": 4.2, "mean_absolute_difference_in_changes_between_members_as_percent_of_their_mean_size": 9.2}, "rev-vdW-DF2 against r²SCAN+rVV10": {"on_each_member's_sign": {"agree": 3, "disagree": 0}, "on_each_pair's_order": {"agree": 3, "disagree": 0}, "mean_difference": -0.71, "mean_absolute_difference_as_percent_of_the_mean_size": 15.2, "mean_absolute_difference_in_changes_between_members_as_percent_of_their_mean_size": 19.0}, "ωB97M-V against r²SCAN+rVV10": {"on_each_member's_sign": {"agree": 3, "disagree": 0}, "on_each_pair's_order": {"agree": 3, "disagree": 0}, "mean_difference": -0.227, "mean_absolute_difference_as_percent_of_the_mean_size": 4.8, "mean_absolute_difference_in_changes_between_members_as_percent_of_their_mean_size": 2.0}, "RPBE against r²SCAN+rVV10": {"on_each_member's_sign": {"agree": 3, "disagree": 0}, "on_each_pair's_order": {"agree": 2, "disagree": 1}, "mean_difference": -1.87, "mean_absolute_difference_as_percent_of_the_mean_size": 39.9, "mean_absolute_difference_in_changes_between_members_as_percent_of_their_mean_size": 54.9}}}]}